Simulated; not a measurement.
{"formula": "Y2PdCuGa4", "space_group": "Amm2", "property": "orbital make-up of the electronic states", "method": {"name": "r²SCAN, with Löwdin's projections of the states", "program": "our DFT code", "known_error": "In our tests on 61 crystals, our DFT code and VASP agreed within 0.05 eV on a centre and 1 point on a share nine times in ten, but another choice of orbitals often changes a share by 10 to 60% of itself, and typically moves a centre by 0.1 eV, or by 0.3 for an early metal's d and 0.7 for a metal's p."}, "notes": ["Our DFT code projects the states on free atoms' orbitals, made orthogonal by Löwdin's method, and our own script averages over energy, so counts and shares are approximate.", "A shell's centre is the mean energy of the middle 80% of its filled states, over all its element's atoms, and its marks are the means around their 10% and 90% points. Its count includes its share of the bonds, so a formally empty shell has one too.", "Energies are from the Fermi level, and states are counted down to −12 eV, or −17 for Y 4d, Ga 4s and Ga 4p. A shell may have gaps between its marks, so its centre is a mean and needn't be a level. Weight in a distant band can pull a mark far out, and the centre too.", "Densities of states are of both spins, and are converged to about 5%, except beside narrow peaks and in dips. Those at the Fermi level are averaged over about 0.1 eV, so beside a steep edge they take in its tail.", "The rest of the states lies in shells that aren't named, such as most elements' outer s, or in no orbital, as between the atoms. Most metals' empty p shells aren't projected on, so their neighbours' counts and shares take in part of that weight.", "The d shell of Y is wide enough to take in part of the neighbours' states, so its weight in the filled states and at the Fermi level can be too high."], "structure": {"cell": {"a": 6.549, "b": 4.351, "c": 10.064}, "sites": [["Y", "2a", 0, 0, 0], ["Y", "2b", 0.5, 0, 0.1736], ["Pd", "2a", 0, 0, 0.2895], ["Cu", "2b", 0.5, 0, 0.8823], ["Ga", "4c", 0.1991, 0, 0.7151], ["Ga", "4c", 0.3069, 0, 0.4595]], "relaxed_in": "r²SCAN", "starting_structure": "a calculated one from the Open Quantum Materials Database"}, "values": {"filled_shells": {"Y 4d": {"electrons_per_atom": 2.1, "centre_eV": -2.59, "lower_mark_eV": -7.0, "upper_mark_eV": -0.4}, "Pd 4d": {"electrons_per_atom": 9.2, "centre_eV": -3.71, "lower_mark_eV": -5.0, "upper_mark_eV": -2.3}, "Cu 3d": {"electrons_per_atom": 9.7, "centre_eV": -3.5, "lower_mark_eV": -4.1, "upper_mark_eV": -2.7}, "Ga 4s": {"electrons_per_atom": 1.1, "centre_eV": -6.82, "lower_mark_eV": -9.2, "upper_mark_eV": -2.3}, "Ga 4p": {"electrons_per_atom": 2.3, "centre_eV": -3.03, "lower_mark_eV": -7.2, "upper_mark_eV": -0.7}}, "states_at_the_fermi_level_per_eV_per_atom": 0.26, "mean_states_per_eV_per_atom_in_ranges_from_the_fermi_level": {"−1.5 to 0 eV": 0.47, "−0.3 to 0 eV": 0.28, "0 to 0.3 eV": 0.3, "0 to 1.5 eV": 0.36}, "shares_at_the_fermi_level_percent": {"Y 4d": 49, "Ga 4p": 33, "Pd 4d": 5, "Ga 4s": 4, "Cu 3d": 4, "the rest": 5}, "states_at_the_fermi_level_per_eV_per_atom_of_its_element": {"Y 4d": 0.51, "Pd 4d": 0.11, "Cu 3d": 0.076, "Ga 4s": 0.022, "Ga 4p": 0.17}}, "ground_state": {"method": "r²SCAN", "program": "our DFT code", "energy_above_hull_meV_per_atom": 12, "magnetic_order": "none"}, "notes_on_the_results": {"notes": ["Within 1.5 eV of the Fermi level the density of states, per eV and atom and averaged over about 0.1 eV, is highest (0.66) at the lower end of that range. Within 1.5 eV of the Fermi level it is lowest (0.25) at +0.05 eV."]}, "run_times": {"this_property": ["Our DFT code, r²SCAN single point with density of states (8 atoms, 486 k-points, 2,890-point k-mesh for the density of states): 45 s on 16 vCPUs (AMD EPYC)."]}}